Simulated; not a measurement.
{"formula": "Rh2CuSn2", "space_group": "Pmma", "property": "orbital make-up of the electronic states", "method": {"name": "r²SCAN, with Löwdin's projections of the states", "program": "our DFT code", "known_error": "In our tests on 61 crystals, our DFT code and VASP agreed within 0.05 eV on a centre and 1 point on a share nine times in ten, but another choice of orbitals often changes a share by 10 to 60% of itself, and typically moves a centre by 0.1 eV, or by 0.3 for an early metal's d and 0.7 for a metal's p."}, "notes": ["Our DFT code projects the states on free atoms' orbitals, made orthogonal by Löwdin's method, and our own script averages over energy, so counts and shares are approximate.", "A shell's centre is the mean energy of the middle 80% of its filled states, over all its element's atoms, and its marks are the means around their 10% and 90% points. Its count includes its share of the bonds, so a formally empty shell has one too.", "Energies are from the Fermi level, and states are counted down to −12 eV, or −17 for Sn 5s and Sn 5p. A shell may have gaps between its marks, so its centre is a mean and needn't be a level. Weight in a distant band can pull a mark far out, and the centre too.", "Densities of states are of both spins, and are converged to about 5%, except beside narrow peaks and in dips. Those at the Fermi level are averaged over about 0.1 eV, so beside a steep edge they take in its tail.", "The rest of the states lies in shells that aren't named, such as most elements' outer s, or in no orbital, as between the atoms. Most metals' empty p shells aren't projected on, so their neighbours' counts and shares take in part of that weight.", "These states are calculated without spin–orbit coupling, which would split Sn 5p."], "structure": {"cell": {"a": 5.5, "b": 4.142, "c": 7.527}, "sites": [["Rh", "2a", 0, 0, 0], ["Rh", "2e", 0.25, 0, 0.354], ["Cu", "2d", 0, 0.5, 0.5], ["Sn", "2e", 0.25, 0, 0.6975], ["Sn", "2f", 0.25, 0.5, 0.133]], "relaxed_in": "r²SCAN", "starting_structure": "a calculated one, made by putting other elements into a structure from the Materials Project or the Crystallography Open Database and relaxing it with the learned potential PET-OMat"}, "values": {"filled_shells": {"Rh 4d": {"electrons_per_atom": 8.5, "centre_eV": -2.77, "lower_mark_eV": -4.9, "upper_mark_eV": -1.0}, "Cu 3d": {"electrons_per_atom": 9.8, "centre_eV": -2.92, "lower_mark_eV": -4.1, "upper_mark_eV": -1.9}, "Sn 5s": {"electrons_per_atom": 1.4, "centre_eV": -8.14, "lower_mark_eV": -9.8, "upper_mark_eV": -3.6}, "Sn 5p": {"electrons_per_atom": 2.6, "centre_eV": -3.83, "lower_mark_eV": -6.6, "upper_mark_eV": -1.0}}, "states_at_the_fermi_level_per_eV_per_atom": 0.44, "mean_states_per_eV_per_atom_in_ranges_from_the_fermi_level": {"−1.5 to 0 eV": 0.63, "−0.3 to 0 eV": 0.52, "0 to 0.3 eV": 0.4, "0 to 1.5 eV": 0.38}, "shares_at_the_fermi_level_percent": {"Rh 4d": 54, "Sn 5p": 31, "Cu 3d": 4, "Sn 5s": 4, "the rest": 7}, "states_at_the_fermi_level_per_eV_per_atom_of_its_element": {"Rh 4d": 0.6, "Cu 3d": 0.089, "Sn 5s": 0.044, "Sn 5p": 0.34}}, "ground_state": {"method": "r²SCAN", "program": "our DFT code", "energy_above_hull_meV_per_atom": 31, "magnetic_order": "none"}, "notes_on_the_results": {"notes": ["Within 1.5 eV of the Fermi level the density of states, per eV and atom and averaged over about 0.1 eV, is highest (1.05) at −1.20 eV. Within 1.5 eV of the Fermi level it is lowest (0.33) at +1.45 eV."]}, "run_times": {"this_property": ["Our DFT code, r²SCAN single point with density of states (10 atoms, 315 k-points, 1,728-point k-mesh for the density of states): 30 s on 16 vCPUs (AMD EPYC)."]}}